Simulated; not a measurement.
{"formula": "La2(SeO3)3", "space_group": "Pnma", "property": "point defect", "of": {"defect": "Hf on La's site"}, "method": {"name": "HSE06 supercell at one k-point, with the atoms held where r²SCAN left them after a search in PBEsol, and corrected for its size", "program": "VASP 6.6.1, with our DFT code for the band gap and the permittivities, and pydefect 0.10.1 for the correction"}, "notes": ["Charges from +2 to −3 were calculated, in a supercell of 112 atoms whose images lie 11.1 Å apart. There, at one mean-value k-point, away from Γ, VASP relaxed 24 defect structures with PBEsol, and then, with r²SCAN, the best at each charge that the defect held. A relaxation stops, often at its first step in the second functional, once it is predicted to gain under 4 meV more in the first or 8 meV in the second, and that gain is counted. One that runs out of steps may have up to 50 meV left. The size correction (after Kumagai and Oba) uses a static permittivity of 11.0 to 12.3 by axis.", "Each charge's spin was chosen at a k-point that splits degenerate levels, and in PBEsol unless another came close there, so a higher one may be the true one. Only the nearest neighbours are listed, so longer bonds may be left out.", "Spin–orbit coupling is left out, though it is strong in the 5d shell of Hf, so any level or spin that involves that shell is less sure.", "The remaining notes are on the crystal's structure and ground state.", "The gap in r²SCAN is typically 20 to 30% too narrow, by our tests."], "caution": "Some of these results are doubtful; see the notes after them.", "values": {"host_band_gap_eV": 5.05, "stable_charges": [1, -1, -3], "transition_levels": [{"charges": "+1/-1", "above_valence_band_eV": 3.0, "below_conduction_band_eV": 2.05}, {"charges": "-1/-3", "above_valence_band_eV": 3.98, "below_conduction_band_eV": 1.08}]}, "structure": {"cell": {"a": 8.476, "b": 14.327, "c": 7.1}, "sites": [["La", "8d", 0.1987, 0.0639, 0.1813], ["Se", "4c", 0.4572, 0.25, 0.408], ["Se", "8d", 0.0478, 0.1245, 0.68], ["O", "4c", 0.1565, 0.25, 0.0682], ["O", "8d", 0.0572, 0.6557, 0.7618], ["O", "8d", 0.0745, 0.0403, 0.8508], ["O", "8d", 0.1149, 0.575, 0.413], ["O", "8d", 0.2004, 0.0974, 0.534]], "relaxed_in": "r²SCAN", "starting_structure": "a measured one from the Crystallography Open Database"}, "ground_state": {"method": "r²SCAN", "program": "our DFT code", "energy_above_hull_meV_per_atom": 0, "magnetic_order": "none"}, "notes_on_the_results": {"notes": ["VASP then ran HSE06 on six of the defect's structures and on the perfect cell, with the atoms held. Those are the states that were stable in r²SCAN or might become so, with any other spin that lay lowest in PBEsol but that neither of the two could hold, and the hybrid hasn't tested any other charge. The valence-band top is the perfect cell's highest level, moved by r²SCAN's step from its k-point to the true top, and the gap of 5.1 eV is HSE06's by our DFT code.", "As the Fermi level rises through the gap, the defect's charge goes from +1 to −1, then −3. (+1/−1) lies 3.00 eV above the valence-band top and 2.05 eV below the conduction-band bottom. It takes more than one electron at once (negative U), and there the charge 0 lies 0.37 eV higher. (−1/−3) lies 3.98 eV above the valence-band top and 1.08 eV below the conduction-band bottom. It takes more than one electron at once (negative U), and there the charge −2 lies 0.18 eV higher.", "Counting from the valence-band top, the study from r²SCAN's energies, in the same gap, has (+1/−1) at 2.94 eV; (−1/−3) at 3.84 eV.", "At a charge of +1, it has 8 O at 2.12 to 2.37 Å, where La had 10 O at 2.48 to 2.81 Å (of which 2 O are now 3.65 Å away), and lies 0.4 Å off the site, and 3 O atoms have moved 0.8 Å off their sites. At a charge of −1, it has 7 O at 1.93 to 2.34 Å, where La had 10 O at 2.48 to 2.81 Å (of which 3 O are now 3.36 to 3.79 Å away), and lies 0.5 Å off the site, and 3 O atoms have moved 1.2 to 1.4 Å off their sites. At a charge of −3, it has 6 O at 1.91 to 2.42 Å, where La had 10 O at 2.48 to 2.81 Å (of which 4 O are now 3.29 to 4.09 Å away), and lies 0.9 Å off the site, and one O atom has moved 1.2 Å towards the defect's site.", "At a charge of +2, HSE06 leaves a force of 0.8 eV/Å, net of any in the perfect cell, on an atom of a localised state that misses being stable by 0.20 eV, so that state might gain up to some tenths of an eV by relaxing.", "At a charge of 0 and −3 at least one starting structure didn't settle, or rearranged the whole cell, and is left out. Where Hf has a partly filled d or f shell, its levels are less sure, since its structures and spins come from semilocal functionals, and a hybrid too can misplace such a shell. Much of the conduction-band bottom lies on La, whose 4f levels r²SCAN misplaces, so the defect's levels are less sure than usual.", "In the study in r²SCAN, the last electron at a charge of −3 is bound hardly more deeply, if at all, than one that traps itself in the perfect crystal, which gains 1.40 eV with its self-interaction avoided. So it may belong or pass to the host, and that charge may not be stable. HSE06 often makes so wide a gap too narrow, by a few tenths of an eV or, in the widest, by over 2 eV, so levels may lie further from one edge or both than is given, and one just inside the true gap may be missed.", "The remaining notes are on the crystal's structure and ground state.", "Learned potentials relaxed some other structures of this formula and put them higher, and DFT didn't calculate them, so one may still be lower."], "on_the_method": {"known_error": "Twenty donors' levels were 0.13 eV from measured ones on average, but the eight deeper than 0.1 eV were 0.3 off and the worst 1.2."}}, "run_times": {"this_property": ["Our DFT code, r²SCAN single point (56 atoms, 12 k-points): 23 s on 4 vCPUs (AMD EPYC).", "Our DFT code, HSE06 single point with band energies (56 atoms, 8 k-points, bands at 1 k-point): 6.2 min on 32 vCPUs (AMD EPYC).", "Our DFT code, r²SCAN single point with band energies (56 atoms, 24 k-points, bands at 4 k-points): 18 s on 16 vCPUs (AMD EPYC).", "Our DFT code, r²SCAN DFPT Γ-point phonons, permittivity and Born charges with their ground state (56 atoms, 12 k-points, further k-points of its own for the field's response): 3.9 min on 16 vCPUs (AMD EPYC).", "pydefect, finite-size charge corrections, 30 runs: 2 to 4 s each on 4 vCPUs, summing to 65 s.", "Its runs, timed or not, include those on the perfect crystal, and the semilocal search for the defect's structures."]}}